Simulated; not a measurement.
{"formula": "GdCr2Si2", "space_group": "I4/mmm", "property": "electric field gradients and quadrupole couplings", "method": {"name": "r²SCAN", "program": "dft", "known_error": "In our tests on 74 crystals, none a known magnet or with a U, 83 quadrupole couplings lay typically 10% from the measured ones, but small ones can be far off, and in four salts with nearly degenerate d orbitals Fe's Mössbauer splittings were mostly 1.6 to 3 times too large."}, "notes": ["The gradients are for atoms at rest. Vzz is the tensor's principal value of largest size. A coupling is the size of eQVzz/h, for the isotope's tabulated quadrupole moment Q (Stone, IAEA, INDC(NDS)-0833, 2021).", "Spin–orbit coupling is left out, which can move the gradients at and beside Gd. In our tests it moved some heavy elements' by next to nothing, and Bi's in Bi₂Se₃ by over half.", "The gradient at Gd is less sure than the known error says: in our tests on three metals, Gd's was 0.4 to 1.6 times the measured one.", "The remaining notes are on the crystal's structure and ground state.", "r²SCAN can give a metal moments that are too large, or that the real one lacks, and can choose the wrong order.", "r²SCAN's large moments on Cr made several metals' volumes over 5% too large in our tests."], "caution": "Some of these results are doubtful; see the notes after them.", "structure": {"cell": {"a": 4.009, "c": 10.713}, "sites": [["Gd", "2a", 0, 0, 0], ["Cr", "4d", 0, 0.5, 0.25], ["Si", "4e", 0, 0, 0.3881]], "relaxed_in": "r²SCAN", "starting_structure": "a calculated one from the Materials Project"}, "values": {"sites": {"Gd": {"Vzz_1e21_V_per_m2": -3.97, "asymmetry": 0.0, "isotope": "155Gd", "quadrupole_coupling_size_MHz": 122, "highest_NQR_line_MHz": 60.9}, "Cr": {"Vzz_1e21_V_per_m2": 1.99, "asymmetry": 0.0, "Vzz_axis": "along c", "isotope": "53Cr", "quadrupole_coupling_size_MHz": 7.22, "highest_NQR_line_MHz": 3.61}, "Si": {"Vzz_1e21_V_per_m2": 2.1, "asymmetry": 0.29}}}, "ground_state": {"method": "r²SCAN", "program": "dft", "energy_above_hull_meV_per_atom": 0, "magnetic_order": "ferrimagnetic", "kind_of_order_is_decided_in_this_method": false}, "notes_on_the_results": {"notes": ["By Löwdin's projections, Cr's d orbitals hold 5.03 electrons, and dxy + dx²−y² − (dxz + dyz)/2 − dz² is +0.08, with z along the axis of Vzz. These counts move charge from anions to cations, so they compare only between sites with like neighbours, and to about 0.03 electron. A positive imbalance makes Vzz more positive, but uneven p orbitals, which aren't counted, often outweigh it.", "At Gd and Si, a coarser mesh of k-points may change the gradient by up to a quarter, or by 0.04 × 10²¹ V/m² where it is small.", "The gradients are those of the magnetic state, whose order, uneven filling of the orbitals or slight distortion can give a site a gradient or an asymmetry that the structure's symmetry forbids. Where it makes a site's atoms differ, the largest is given. Vzz runs from +1.62 to +1.99 at Cr. An NQR line leaves out the hyperfine field of that order, which would split it.", "The remaining notes are on the crystal's structure and ground state.", "The magnetic order is undecided, since most of the net moment is that of Gd spins, alone or in chains or layers, on which the other spins' couplings largely cancel, and no order was obtained that differs only in that these alternate."]}, "run_times": {"this_property": ["r²SCAN single point with electric field gradients (5 atoms, 4,608 k-points, spin-polarised): 84 s on 16 vCPUs (AMD EPYC).", "r²SCAN single point with electric field gradients (5 atoms, 2,048 k-points, spin-polarised): 2.0 min on 4 vCPUs (AMD EPYC).", "r²SCAN single point (5 atoms, 972 k-points, spin-polarised): 67 s on 4 vCPUs (AMD EPYC).", "Together these used 35 vCPU-minutes."]}}